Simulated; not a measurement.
{"formula": "WCrCo2", "space_group": "P4/mmm", "property": "magnetocrystalline anisotropy and orbital moments", "method": {"name": "r²SCAN with spin–orbit coupling, in the projected form, by second variation, summed by tetrahedra", "program": "dft", "known_error": "On 20 ferromagnetic metals in our tests, given their measured structures and orders, it had the measured easy direction for 16 and the anisotropy constant within a factor of two for 10, but another order can reverse its sign. r²SCAN has no unique form for spins that can tilt. On 60 random magnets with small cells, in the DFT code but with smearing, older PAW data and coarser k-meshes, the spin–orbit part in its multicollinear form, which we trust less, differed from the projected form's by a median of 21%, and had the other sign for 6. In the projected form, second variation came within 10% of self-consistent runs for 56 of the 58 of those that had both."}, "notes": ["With so heavy an element, second variation can be a third off a self-consistent result.", "The anisotropy is for 0 K, and includes the dipolar energy. We haven't tested the orbital moments against measurements.", "The remaining notes are on the crystal's structure and ground state.", "r²SCAN puts the magnetic metals Cr, Fe and Co too low in energy beside many of their compounds, so one that has been made can seem unstable, most of all where that element is among its competing phases.", "r²SCAN can give a metal moments that are too large, or that the real one lacks, and can choose the wrong order."], "values": {"anisotropy_constant_MJ_per_m3": -0.45, "anisotropy_energy_meV_per_magnetic_atom": -0.13, "easy_plane_at_right_angles_to": "c", "direction_is_clear_of_the_k_point_error": true, "orbital_moments_μB": {"spins along c": {"Cr": -0.033}, "spins along a": {"Cr": -0.016}}}, "structure": {"cell": {"a": 3.625, "c": 3.602}, "sites": [["W", "1a", 0, 0, 0], ["Cr", "1c", 0.5, 0.5, 0], ["Co", "2e", 0, 0.5, 0.5]], "relaxed_in": "r²SCAN", "starting_structure": "a calculated one from the Alexandria database"}, "ground_state": {"method": "r²SCAN", "program": "dft", "energy_above_hull_meV_per_atom": 225, "magnetic_order": "antiferromagnetic"}, "notes_on_the_results": {"notes": ["In the calculated order, spins are opposed in all of the Cr–Cr pairs at 3.60 Å and in all at 3.63 Å. The real crystal's pattern can be another.", "Spin–orbit coupling is added to the collinear state by second variation. In r²SCAN the spin moments within atomic spheres are Cr ±1.48 μB.", "The spins lie in the plane at right angles to c. Along c they cost 0.133 meV per magnetic atom more, so K = −0.45 MJ/m³, to within about 0.07 from the k-points and how they are summed.", "In meV per magnetic atom, the energy along a less that along c is made of −0.162 from spin–orbit coupling in second variation with smearing, +0.028 from removing the smearing and +0.001 from the dipolar fields between the atoms (without a sample's shape). Half the change in each element's spin–orbit energy is W −0.069, Cr −0.121, Co +0.005. That splits what two elements cause together equally between them, and would add up to the first part if second order were exact.", "Orbital moments are means over a site's atoms, projected on orthogonalised (Löwdin) atomic orbitals, in second variation, and positive where parallel to the atom's spin.", "The dipolar part is summed over the spin density of the run without spin–orbit coupling. It leaves out each atom's field on itself, taking an atom to be all the points that lie nearest to it.", "In its projected form, r²SCAN sees the spin density only along the direction that is being tested, so a tilt of the spins away from that direction has no exchange field.", "The finest k-mesh has 3,456 points. The directions' energies are summed on it by tetrahedra, which have no smearing but converge more slowly with the k-mesh. The density, the spin and orbital moments and the elements' shares have a Gaussian smearing of 0.1 eV. The PAW data and the cutoff, of 561 eV, are the defaults of the DFT code."]}, "run_times": {"this_property": ["r²SCAN single point (8 atoms, 432 k-points, spin-polarised): 16 s on 4 vCPUs (Intel Xeon).", "NumPy and SciPy, dipolar sum over the spin density: 3 s on 4 vCPUs (Intel Xeon).", "r²SCAN single point with force-theorem magnetic anisotropy, continued from the converged state (8 atoms, 432 k-points, 3,456-point k-mesh for the non-self-consistent bands, spin-polarised): 2.9 min on 4 vCPUs (Intel Xeon).", "Together these used 13 vCPU-minutes."]}}